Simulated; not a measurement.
{"formula": "PdPt2Bi", "space_group": "Imma", "property": "relaxed structure and formation energy", "method": {"name": "r²SCAN", "program": "dft", "known_error": "On compounds other than oxides and halides in our tests, it missed measured formation enthalpies by 0.06 eV per atom and volumes by 1.6% on average. Its competing phases and elements may have used any of our builds. Put on one zero, their energies agreed within 0.13 meV per atom in nine of ten, but about one magnetic run in fifty ended in another state."}, "notes": ["A learned potential took the relaxation's first steps, and DFT finished it. No distortion of lower symmetry was looked for, except any that an order of spins or orbitals brings, so the crystal may be unstable against one.", "The values with spin–orbit coupling rest on a further run, with no atom moved. All the others leave it out. In our tests on four compounds of Pb, formation energies lay 0.12 eV per atom below measured enthalpies on average without the coupling, and 0.03 below with it.", "The hull is built from a list of measured and predicted phases of these elements, in the same method. Most of those were relaxed by a learned potential and then loosely by DFT, which in a few left the potential's cell as it was.", "In our tests the cohesive energies of 22 transition metals missed by 0.4 eV per atom on average, and a compound carries its elements' errors in proportion.", "Without spin–orbit coupling, which lowers free atoms of Tl, Pb, Bi and Po, the cohesive energy is too high.", "The states at the Fermi level are averaged over about 0.1 eV.", "The formation energy is relative to fcc Pd (ferromagnetic in r²SCAN, unlike the real metal; the moments lower that metal by about 10 meV per Pd atom), fcc Pt and rhombohedral Bi.", "Our list of phases has no other structure of this formula, so none was compared."], "values": {"formation_energy_eV_per_atom": -0.074, "energy_above_hull_meV_per_atom": 99, "cohesive_energy_eV_per_atom": 4.51, "band_gap_eV": 0.0, "states_at_fermi_level_per_eV_per_atom": 0.61, "unenhanced_sommerfeld_coefficient_mJ_per_K2_per_mol_of_atoms": 1.44, "density_g_per_cm3": 16.36, "volume_Å3_per_atom": 17.9, "magnetic_order": "none", "formation_energy_with_spin_orbit_eV_per_atom": 0.022, "band_gap_with_spin_orbit_eV": 0.0, "states_at_fermi_level_with_spin_orbit_per_eV_per_atom": 0.67, "dimensions_of_bonding": 3, "is_polar": false, "nearest_neighbours_Å": {"Pt–Pt": 2.79, "Pd–Pt": 2.8, "Pd–Bi": 2.81}, "neighbours": {"Pd": "8 Pt (4 at 2.80 and 4 at 3.01 Å) and 3 Bi (2 at 2.81 and 1 at 3.15 Å)", "Pt": "3 Pt (2 at 2.79 and 1 at 2.91 Å), 4 Pd (2 at 2.80 and 2 at 3.01 Å) and 4 Bi (2 at 2.82 and 2 at 3.06 Å)", "Bi": "3 Pd (2 at 2.81 and 1 at 3.15 Å) and 8 Pt (4 at 2.82 and 4 at 3.06 Å)"}, "shortest_distances_of_other_pairs_Å": {"Pd–Pd": 3.48, "Bi–Bi": 3.59}, "lowest_mixture_of_other_formulas": [{"formula": "Pd5Bi2", "space_group": "C2/m", "share_of_atoms": 0.35, "formation_energy_eV_per_atom": -0.256, "structure_is_from": "the Materials Project"}, {"formula": "Pt", "share_of_atoms": 0.35}, {"formula": "PtBi", "space_group": "P6_3/mmc", "share_of_atoms": 0.3, "formation_energy_eV_per_atom": -0.277, "structure_is_from": "the Materials Project"}], "energy_above_that_mixture_meV_per_atom": 99}, "structure": {"cell": {"a": 5.573, "b": 6.944, "c": 7.402}, "sites": [["Pd", "4e", 0, 0.25, 0.0137], ["Pt", "8g", 0.25, 0.5406, 0.25], ["Bi", "4e", 0, 0.25, 0.4392]], "relaxed_in": "r²SCAN", "before_relaxation": {"source": "a calculated one from the Alexandria database", "space_group": "Imma", "cell": {"a": 5.644, "b": 7.028, "c": 7.391}, "sites": [["Pd", "4e", 0, 0.25, 0.0168], ["Pt", "8g", 0.25, 0.5422, 0.25], ["Bi", "4e", 0, 0.25, 0.4394]]}}, "notes_on_the_results": {"notes": ["No lower state came from starting with parallel or opposed spins."]}, "run_times": {"relaxation_and_ground_state": ["The learned potential PET-MAD, first guess at the structure, which DFT may not use (8 atoms): 12 s on 4 vCPUs (Intel Xeon).", "r²SCAN single point, 7 runs (8 atoms): from 12 s (4×4×4 k-mesh, spin-polarised) to 48 s (256 k-points, spin-polarised, light settings) on 4 vCPUs (Intel Xeon), summing to 3.2 min.", "r²SCAN single point, 4 runs (16 atoms, 128 k-points, spin-polarised, light settings): 7 to 29 s each on 16 vCPUs, summing to 62 s.", "r²SCAN relaxation (8 atoms, 256 k-points, 7 steps): 13 s on 16 vCPUs (Intel Xeon).", "r²SCAN single point with band energies (8 atoms, 320 k-points, bands at 244 k-points): 6 s on 16 vCPUs (AMD EPYC).", "r²SCAN single point with density of states (8 atoms, 192 k-points, 1,536-point k-mesh for the density of states): 9 s on 16 vCPUs (AMD EPYC).", "r²SCAN+SOC single point with density of states (8 atoms, 192 k-points, 1,536-point k-mesh for the density of states): 17 s on 16 vCPUs (AMD EPYC).", "Together these used 42 vCPU-minutes."]}}